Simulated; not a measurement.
{"formula": "C6H4BO2Br", "space_group": "C2/c", "property": "electric field gradients and quadrupole couplings", "method": {"name": "r²SCAN+rVV10", "program": "dft", "known_error": "In our tests on 74 crystals, 83 quadrupole couplings of various elements lay typically 10% from the measured ones, and within 25% four times in five, though small ones can be far off."}, "notes": ["The gradients are for atoms at rest. Vzz is the tensor's principal value of largest size. A coupling is the size of eQVzz/h, for the isotope's tabulated quadrupole moment Q (Stone, IAEA, INDC(NDS)-0833, 2021). A site's number counts its element's sites in the structure's order.", "Our tests had no ²H. Where water or a CH₃, NH₃ or NH₄ group turns, a measured coupling is an average, and can be far smaller.", "The remaining notes are on the crystal's structure and ground state.", "In a crystal of molecules, the gap in r²SCAN+rVV10 was typically 35 to 45% narrower than by G₀W₀ in our tests."], "values": {"sites": {"C1": {"Vzz_1e21_V_per_m2": -3.45, "asymmetry": 0.77}, "C2": {"Vzz_1e21_V_per_m2": 2.56, "asymmetry": 0.12}, "C3": {"Vzz_1e21_V_per_m2": 2.35, "asymmetry": 0.25}, "H1": {"Vzz_1e21_V_per_m2": 2.89, "asymmetry": 0.07, "isotope": "2H", "quadrupole_coupling_size_MHz": 0.2, "highest_NQR_line_MHz": 0.153}, "H2": {"Vzz_1e21_V_per_m2": 2.88, "asymmetry": 0.06, "isotope": "2H", "quadrupole_coupling_size_MHz": 0.199, "highest_NQR_line_MHz": 0.152}, "B": {"Vzz_1e21_V_per_m2": 1.98, "asymmetry": 0.22, "isotope": "11B", "quadrupole_coupling_size_MHz": 1.94, "highest_NQR_line_MHz": 0.979}, "O": {"Vzz_1e21_V_per_m2": 12.9, "asymmetry": 0.02, "isotope": "17O", "quadrupole_coupling_size_MHz": 7.98, "highest_NQR_line_MHz": 2.39}, "Br": {"Vzz_1e21_V_per_m2": 48.4, "asymmetry": 0.21, "Vzz_axis": "along b (towards a neighbouring B)", "isotope": "79Br", "quadrupole_coupling_size_MHz": 361, "highest_NQR_line_MHz": 182}}}, "structure": {"cell": {"a": 10.611, "b": 9.956, "c": 7.048, "beta": 120.48}, "sites": [["C", "8f", 0.0704, 0.0115, 0.2665], ["C", "8f", 0.0703, 0.2252, 0.7655], ["C", "8f", 0.1443, 0.1055, 0.7826], ["H", "8f", 0.1252, 0.3192, 0.7775], ["H", "8f", 0.2534, 0.1048, 0.8063], ["B", "4e", 0, 0.2185, 0.25], ["O", "8f", 0.1167, 0.1425, 0.2781], ["Br", "4e", 0, 0.4093, 0.25]], "relaxed_in": "r²SCAN+rVV10", "starting_structure": "a measured one from the Crystallography Open Database"}, "ground_state": {"method": "r²SCAN+rVV10", "program": "dft", "energy_above_hull_meV_per_atom": 245, "magnetic_order": "none"}, "notes_on_the_results": {"notes": ["By Löwdin's projections, Br's p orbital along the axis of Vzz holds 1.40 electrons, and the two across it 1.89 each on average. These counts move charge from anions to cations, so they compare only between sites with like neighbours, and to about 0.03 electron. In our tests such counts followed large changes of a gradient, but not always those of about 10%.", "The remaining notes are on the crystal's structure and ground state.", "Its volume ends 5% smaller than in the measured structure from which it began. The calculation leaves out thermal and zero-point expansion."]}, "run_times": {"this_property": ["r²SCAN+rVV10 single point with electric field gradients (28 atoms, 120 k-points): 9 s on 16 vCPUs (AMD EPYC).", "r²SCAN+rVV10 single point (28 atoms, 120 k-points): 10 s on 16 vCPUs (AMD EPYC).", "Together these used 5.1 vCPU-minutes."]}}